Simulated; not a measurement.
{"formula": "ScAgAu2", "space_group": "Pmmn", "property": "electric field gradients and quadrupole couplings", "method": {"name": "r²SCAN", "program": "dft", "known_error": "These runs use's own PAW data, which differ from the ground state's."}, "notes": ["The gradients are for atoms at rest. Vzz is the tensor's principal value of largest size. A coupling is the size of eQVzz/h, for the isotope's tabulated quadrupole moment Q (Stone, IAEA, INDC(NDS)-0833, 2021).", "Spin–orbit coupling is left out, which can move the gradients at and beside Au. In our tests it moved some heavy elements' by next to nothing, and Bi's in Bi₂Se₃ by over half."], "caution": "Some of these results are doubtful; see the notes after them.", "values": {"sites": {"Sc": {"Vzz_1e21_V_per_m2": -0.44, "asymmetry": 0.92, "isotope": "45Sc", "quadrupole_coupling_size_MHz": 2.35, "highest_NQR_line_MHz": 0.458}, "Ag": {"Vzz_1e21_V_per_m2": -2.6, "asymmetry": 0.97}, "Au": {"Vzz_1e21_V_per_m2": 3.65, "asymmetry": 0.17, "Vzz_axis": "at 29° to its shortest bond (to Sc)", "isotope": "197Au", "quadrupole_coupling_size_MHz": 48.2, "highest_NQR_line_MHz": 24.2}}}, "structure": {"origin_choice": 2, "cell": {"a": 4.802, "b": 6.103, "c": 4.92}, "sites": [["Sc", "2a", 0.25, 0.25, 0.177], ["Ag", "2b", 0.25, 0.75, 0.1832], ["Au", "4e", 0.25, 0.5021, 0.6827]], "relaxed_in": "r²SCAN", "starting_structure": "a calculated one from the Open Quantum Materials Database"}, "ground_state": {"method": "r²SCAN", "program": "dft", "energy_above_hull_meV_per_atom": 77, "magnetic_order": "none"}, "notes_on_the_results": {"notes": ["By Löwdin's projections in the DFT code, Au's d orbitals hold 9.68 electrons, and dxy + dx²−y² − (dxz + dyz)/2 − dz² is −0.01, with z along the axis of Vzz. These counts move charge from anions to cations, so they compare only between sites with like neighbours, and to about 0.03 electron. A positive imbalance makes Vzz more positive, but uneven p orbitals, which aren't counted, often outweigh it.", "The gradient at Au is less sure than the known error says. Those of linear gold(I) were 11 to 38% too small, and those of square-planar gold(III) up to 1.9 mm/s off, most of all where the measured one is near zero.", "At Sc and Ag, a coarser mesh of k-points may change the gradient by up to a quarter, or by 0.04 × 10²¹ V/m² where it is small.", "Where the asymmetry is near 1, Vzz's sign and axis say little."]}, "run_times": {"this_property": ["r²SCAN single point with electric field gradients (8 atoms, 2,772 k-points): 69 s on 4 vCPUs (Intel Xeon).", "r²SCAN single point with electric field gradients on a coarser k-mesh as a check (8 atoms, 1,280 k-points): 2.7 min on 4 vCPUs (Intel Xeon).", "r²SCAN single point (8 atoms, 588 k-points): 19 s on 4 vCPUs (AMD EPYC).", "Together these used 17 vCPU-minutes."]}}